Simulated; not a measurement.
{"formula": "CaAg3O(PO4)3", "space_group": "P2_1/m", "property": "magnetic ground state among collinear orders", "method": {"name": "r²SCAN", "program": "dft", "known_error": "On oxides and halides that come out as metals without a U in our tests, it told rightly whether a magnet has a net moment or is an antiferromagnet in 25 of 44, and gave moments to 32 of 38 that have no magnetic order. Its competing phases and elements may have used any of our builds. Put on one zero, their energies agreed within 0.13 meV per atom in nine of ten, but about one magnetic run in fifty ended in another state."}, "notes": ["The moments are spins alone, and a site's is that within a sphere whose radius is about 0.4 of its atom's shortest bond.", "A label such as O5 counts that element's sites, in the structure's order.", "This is the lowest state found from eight collinear starts.", "Without a U, r²SCAN can turn an insulating oxide or halide with moments into a metal.", "r²SCAN can give a metal moments that are too large, or that the real one lacks, and can choose the wrong order."], "caution": "Some of these results are doubtful; see the notes after them.", "structure": {"cell": {"a": 7.55, "b": 6.477, "c": 10.642, "beta": 100.67}, "sites": [["Ag", "2a", 0, 0, 0], ["Ag", "2e", 0.2629, 0.25, 0.5921], ["Ag", "2e", 0.7233, 0.25, 0.7489], ["Ca", "2e", 0.7029, 0.25, 0.188], ["P", "2e", 0.2053, 0.25, 0.2761], ["P", "2e", 0.3236, 0.25, 0.9072], ["P", "2e", 0.762, 0.25, 0.4895], ["O", "2e", 0.0228, 0.25, 0.1877], ["O", "2e", 0.1475, 0.25, 0.4086], ["O", "2e", 0.3961, 0.25, 0.7792], ["O", "2e", 0.477, 0.25, 0.0173], ["O", "2e", 0.6, 0.25, 0.5629], ["O", "2e", 0.8561, 0.25, 0.9306], ["O", "2e", 0.928, 0.25, 0.5925], ["O", "4f", 0.2014, 0.0561, 0.9002], ["O", "4f", 0.2598, 0.5689, 0.6086], ["O", "4f", 0.3242, 0.0659, 0.2514]], "relaxed_in": "r²SCAN", "starting_structure": "a calculated one from the Materials Project"}, "values": {"magnetic_order": "ferromagnetic", "kind_of_order_is_decided_in_this_method": false, "net_moment_μB_per_formula_unit": 0.2, "magnetisation_T": 0.009, "site_moments_μB": {"O5": 0.03, "O7": 0.05}, "spin_polarisation_at_fermi_level_percent": -21}, "ground_state": {"method": "r²SCAN", "program": "dft", "energy_above_hull_meV_per_atom": 102}, "notes_on_the_results": {"notes": ["Its moments are too faint for the states to be ranked, so the kind of order isn't decided.", "The polarisation is averaged over about 0.1 eV, and is negative since it favours the minority spin."]}}